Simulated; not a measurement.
{"series": "Short-range repulsion between C and another atom", "what_changes": "the other atom's element", "about": "These values are gathered from the members' own records, and the series may have further members that aren't given here. A pair of members is compared in the methods that have both. The methods disagree on it if two put it in opposite orders, each by more than any stated margin, and it's otherwise too close to tell if one is within that margin. Signs are counted likewise. A percentage is null where the mean size is within the margin. Agreement between methods doesn't show that they're right.", "quantities": [{"quantity": "the closest approach at 10 eV, in Å", "methods_and_checks": [{"for": ["H", "Li", "Be", "B", "N", "O", "F", "Ne", "Na", "Mg", "Al", "Si", "P", "S", "Cl", "Ar", "K", "Ca", "Sc", "Ti", "V", "Cr", "Mn", "Fe", "Co", "Ni", "Cu", "Zn", "Ga", "Ge", "As", "Se", "Br", "Kr", "Rb", "Sr", "Y", "Zr", "Nb", "Mo", "Ru", "Rh", "Pd", "Ag", "Cd", "In", "Sn", "Sb", "Te", "I", "Xe", "Cs", "Ba", "La", "Lu", "Hf", "Ta", "W", "Re", "Os", "Ir", "Pt", "Au", "Hg", "Tl", "Pb", "Bi"], "about": "All-electron calculations in PySCF, spin-unrestricted, with scalar relativity (spin-free X2C), Gaussian nuclei, density fitting and no spin–orbit coupling. The basis is Dyall's uncontracted all-electron triple-zeta one, to which we added even-tempered diffuse functions, and d and f functions in its gaps. It has no counterpoise correction. Of the functionals, r²SCAN is the main one, and only ωB97M-V has a term for dispersion. At each distance r²SCAN searched the spins and the numbers of filled σ, π, δ and φ orbitals, in the like double-zeta basis, with real orbitals and the symmetry C2v. It moved one electron at a time, tried the neighbouring distances' configurations and orbitals, and tried opposite spins on the two atoms. The other methods ranked up to twelve of its configurations within 2 eV of its lowest, in that basis. Its own lowest few and each of theirs were then run in the triple-zeta basis, where each method gives its lowest. They all start from r²SCAN's orbitals, so they can miss a state that it puts higher or lacks, as where Hartree–Fock would part the two spins further, or slide into another of the same symmetry. No solution's stability was tested, so one may be a saddle point, and too high. For each free atom, up to eight within 2 eV were run in every method. A d-block atom was also run from every high-spin filling of its s and d orbitals, and of their hybrids. Under about 100 eV, Hartree–Fock then made a like search of its own for the pair, and gives the lower of its two results. MP2 and CCSD(T) weren't run on that search's states. The turning point of a head-on collision with that energy in the centre-of-mass frame, by interpolating each method's energies. MP2 and CCSD(T) freeze the inner shells of heavy pairs. Hartree–Fock has no correlation, so it's also tallied apart. Pairs of noble gases missed our check against 26 curves of 14 pairs, which were fitted to the scattering of fast beams between 1954 and 1974, and mostly come from one review (Leonas, Sov. Phys. Usp. 15, 266 (1973)). At the middles of those curves, from 0.4 to 78 eV, r²SCAN's closest approach is off by a mean 5.4% (the mark was 5%, the signed mean is +3.7% and the worst 13%), CCSD(T)'s by 5.4% and the ZBL formula's by 9.7%. In its changes between pairs, of a mean 0.61 Å, r²SCAN is off by 21% (the mark was a third), with the right sign in 219 of the 222 over 0.1 Å. Other pairs are unchecked."}, {"for": ["Tc"], "about": "All-electron calculations in PySCF, spin-unrestricted, with scalar relativity (spin-free X2C), Gaussian nuclei, density fitting and no spin–orbit coupling. The basis is Dyall's uncontracted all-electron triple-zeta one, to which we added even-tempered diffuse functions, and d and f functions in its gaps. It has no counterpoise correction. Of the functionals, r²SCAN is the main one, and only ωB97M-V has a term for dispersion. At each distance r²SCAN searched the spins and the numbers of filled σ, π, δ and φ orbitals, in the like double-zeta basis, with real orbitals and the symmetry C2v. It moved one electron at a time, tried the neighbouring distances' configurations and orbitals, and tried opposite spins on the two atoms. The other methods ranked up to twelve of its configurations within 2 eV of its lowest, in that basis. Its own lowest few and each of theirs were then run in the triple-zeta basis, where each method gives its lowest. They all start from r²SCAN's orbitals, so they can miss a state that it puts higher or lacks, as where Hartree–Fock would part the two spins further, or slide into another of the same symmetry. No solution's stability was tested, so one may be a saddle point, and too high. For each free atom, up to eight within 2 eV were run in every method. A d-block atom was also run from every high-spin filling of its s and d orbitals, and of their hybrids. Under about 100 eV, Hartree–Fock then made a like search of its own for the pair, and gives the lower of its two results. MP2 and CCSD(T) weren't run on that search's states. Since r²SCAN doesn't keep Tc's d⁵s², every method, with MP2 and CCSD(T), was also run under about 15 eV from the free atoms' Hartree–Fock orbitals, with Tc in that state and any spins opposed, and gives its lowest result. The turning point of a head-on collision with that energy in the centre-of-mass frame, by interpolating each method's energies. MP2 and CCSD(T) freeze the inner shells of heavy pairs. Hartree–Fock has no correlation, so it's also tallied apart. Pairs of noble gases missed our check against 26 curves of 14 pairs, which were fitted to the scattering of fast beams between 1954 and 1974, and mostly come from one review (Leonas, Sov. Phys. Usp. 15, 266 (1973)). At the middles of those curves, from 0.4 to 78 eV, r²SCAN's closest approach is off by a mean 5.4% (the mark was 5%, the signed mean is +3.7% and the worst 13%), CCSD(T)'s by 5.4% and the ZBL formula's by 9.7%. In its changes between pairs, of a mean 0.61 Å, r²SCAN is off by 21% (the mark was a third), with the right sign in 219 of the 222 over 0.1 Å. Other pairs are unchecked."}], "members": [{"member": "H", "r²SCAN": 0.592, "LDA": 0.592, "PBE0": 0.594, "ωB97M-V": 0.592, "Hartree–Fock": 0.598, "MP2": 0.595, "CCSD(T)": 0.594}, {"member": "Li", "r²SCAN": 0.92, "LDA": 0.894, "PBE0": 0.917, "ωB97M-V": 0.915, "Hartree–Fock": 0.964, "MP2": 0.926, "CCSD(T)": 0.925}, {"member": "Be", "r²SCAN": 0.952, "LDA": 0.926, "PBE0": 0.949, "ωB97M-V": 0.947, "Hartree–Fock": 0.989, "MP2": 0.951, "CCSD(T)": 0.958}, {"member": "B", "r²SCAN": 0.894, "LDA": 0.878, "PBE0": 0.894, "ωB97M-V": 0.896, "Hartree–Fock": 0.917, "MP2": 0.896, "CCSD(T)": 0.902}, {"member": "N", "r²SCAN": 0.8, "LDA": 0.788, "PBE0": 0.798, "ωB97M-V": 0.799, "Hartree–Fock": 0.821, "MP2": 0.8, "CCSD(T)": 0.803}, {"member": "O", "r²SCAN": 0.762, "LDA": 0.751, "PBE0": 0.762, "ωB97M-V": 0.761, "Hartree–Fock": 0.779, "MP2": 0.761, "CCSD(T)": 0.764}, {"member": "F", "r²SCAN": 0.826, "LDA": 0.812, "PBE0": 0.826, "ωB97M-V": 0.826, "Hartree–Fock": 0.844, "MP2": 0.827, "CCSD(T)": 0.83}, {"member": "Ne", "r²SCAN": 1.026, "LDA": 1.005, "PBE0": 1.025, "ωB97M-V": 1.03, "Hartree–Fock": 1.046, "MP2": 1.035, "CCSD(T)": 1.037}, {"member": "Na", "r²SCAN": 1.177, "LDA": 1.149, "PBE0": 1.177, "ωB97M-V": 1.175, "Hartree–Fock": 1.232, "MP2": 1.186, "CCSD(T)": 1.186}, {"member": "Mg", "r²SCAN": 1.23, "LDA": 1.211, "PBE0": 1.233, "ωB97M-V": 1.242, "Hartree–Fock": 1.262, "MP2": 1.245, "CCSD(T)": 1.245}, {"member": "Al", "r²SCAN": 1.178, "LDA": 1.157, "PBE0": 1.18, "ωB97M-V": 1.18, "Hartree–Fock": 1.215, "MP2": 1.181, "CCSD(T)": 1.184}, {"member": "Si", "r²SCAN": 1.114, "LDA": 1.092, "PBE0": 1.114, "ωB97M-V": 1.112, "Hartree–Fock": 1.156, "MP2": 1.114, "CCSD(T)": 1.114}, {"member": "P", "r²SCAN": 1.076, "LDA": 1.06, "PBE0": 1.075, "ωB97M-V": 1.074, "Hartree–Fock": 1.106, "MP2": 1.077, "CCSD(T)": 1.08}, {"member": "S", "r²SCAN": 1.05, "LDA": 1.034, "PBE0": 1.049, "ωB97M-V": 1.047, "Hartree–Fock": 1.077, "MP2": 1.046, "CCSD(T)": 1.051}, {"member": "Cl", "r²SCAN": 1.083, "LDA": 1.065, "PBE0": 1.082, "ωB97M-V": 1.082, "Hartree–Fock": 1.111, "MP2": 1.082, "CCSD(T)": 1.086}, {"member": "Ar", "r²SCAN": 1.195, "LDA": 1.17, "PBE0": 1.194, "ωB97M-V": 1.202, "Hartree–Fock": 1.238, "MP2": 1.204, "CCSD(T)": 1.208}, {"member": "K", "r²SCAN": 1.21, "LDA": 1.179, "PBE0": 1.211, "ωB97M-V": 1.217, "Hartree–Fock": 1.301, "MP2": 1.227, "CCSD(T)": 1.234}, {"member": "Ca", "r²SCAN": 1.146, "LDA": 1.12, "PBE0": 1.152, "ωB97M-V": 1.16, "Hartree–Fock": 1.256, "MP2": 1.169, "CCSD(T)": 1.181}, {"member": "Sc", "r²SCAN": 1.089, "LDA": 1.064, "PBE0": 1.091, "ωB97M-V": 1.096, "Hartree–Fock": 1.163, "MP2": 1.097, "CCSD(T)": 1.11}, {"member": "Ti", "r²SCAN": 1.065, "LDA": 1.034, "PBE0": 1.061, "ωB97M-V": 1.062, "Hartree–Fock": 1.131, "MP2": 1.058, "CCSD(T)": 1.072}, {"member": "V", "r²SCAN": 1.053, "LDA": 1.025, "PBE0": 1.05, "ωB97M-V": 1.048, "Hartree–Fock": 1.121, "MP2": 1.042, "CCSD(T)": 1.056}, {"member": "Cr", "r²SCAN": 1.056, "LDA": 1.025, "PBE0": 1.054, "ωB97M-V": 1.05, "Hartree–Fock": 1.137, "MP2": 1.043, "CCSD(T)": 1.058}, {"member": "Mn", "r²SCAN": 1.043, "LDA": 1.014, "PBE0": 1.045, "ωB97M-V": 1.05, "Hartree–Fock": 1.151, "MP2": 1.038, "CCSD(T)": 1.059}, {"member": "Fe", "r²SCAN": 1.023, "LDA": 0.997, "PBE0": 1.028, "ωB97M-V": 1.031, "Hartree–Fock": 1.13, "MP2": 1.003, "CCSD(T)": 1.036}, {"member": "Co", "r²SCAN": 1.017, "LDA": 0.988, "PBE0": 1.022, "ωB97M-V": 1.025, "Hartree–Fock": 1.145, "MP2": 0.996, "CCSD(T)": 1.026}, {"member": "Ni", "r²SCAN": 1.045, "LDA": 1.02, "PBE0": 1.051, "ωB97M-V": 1.054, "Hartree–Fock": 1.161, "MP2": 1.027, "CCSD(T)": 1.051}, {"member": "Cu", "r²SCAN": 1.104, "LDA": 1.09, "PBE0": 1.114, "ωB97M-V": 1.117, "Hartree–Fock": 1.162, "MP2": 1.111, "CCSD(T)": 1.12}, {"member": "Zn", "r²SCAN": 1.194, "LDA": 1.175, "PBE0": 1.203, "ωB97M-V": 1.209, "Hartree–Fock": 1.249, "MP2": 1.203, "CCSD(T)": 1.212}, {"member": "Ga", "r²SCAN": 1.194, "LDA": 1.172, "PBE0": 1.2, "ωB97M-V": 1.204, "Hartree–Fock": 1.247, "MP2": 1.197, "CCSD(T)": 1.203}, {"member": "Ge", "r²SCAN": 1.167, "LDA": 1.143, "PBE0": 1.171, "ωB97M-V": 1.173, "Hartree–Fock": 1.224, "MP2": 1.165, "CCSD(T)": 1.17}, {"member": "As", "r²SCAN": 1.159, "LDA": 1.139, "PBE0": 1.16, "ωB97M-V": 1.162, "Hartree–Fock": 1.2, "MP2": 1.16, "CCSD(T)": 1.165}, {"member": "Se", "r²SCAN": 1.152, "LDA": 1.132, "PBE0": 1.151, "ωB97M-V": 1.151, "Hartree–Fock": 1.187, "MP2": 1.146, "CCSD(T)": 1.153}, {"member": "Br", "r²SCAN": 1.202, "LDA": 1.182, "PBE0": 1.201, "ωB97M-V": 1.204, "Hartree–Fock": 1.237, "MP2": 1.2, "CCSD(T)": 1.206}, {"member": "Kr", "r²SCAN": 1.315, "LDA": 1.29, "PBE0": 1.313, "ωB97M-V": 1.321, "Hartree–Fock": 1.358, "MP2": 1.32, "CCSD(T)": 1.326}, {"member": "Rb", "r²SCAN": 1.324, "LDA": 1.296, "PBE0": 1.323, "ωB97M-V": 1.33, "Hartree–Fock": 1.4, "MP2": 1.334, "CCSD(T)": 1.341}, {"member": "Sr", "r²SCAN": 1.273, "LDA": 1.251, "PBE0": 1.276, "ωB97M-V": 1.286, "Hartree–Fock": 1.358, "MP2": 1.288, "CCSD(T)": 1.299}, {"member": "Y", "r²SCAN": 1.217, "LDA": 1.196, "PBE0": 1.215, "ωB97M-V": 1.221, "Hartree–Fock": 1.271, "MP2": 1.221, "CCSD(T)": 1.231}, {"member": "Zr", "r²SCAN": 1.181, "LDA": 1.153, "PBE0": 1.173, "ωB97M-V": 1.173, "Hartree–Fock": 1.223, "MP2": 1.172, "CCSD(T)": 1.182}, {"member": "Nb", "r²SCAN": 1.161, "LDA": 1.138, "PBE0": 1.157, "ωB97M-V": 1.153, "Hartree–Fock": 1.205, "MP2": 1.154, "CCSD(T)": 1.161}, {"member": "Mo", "r²SCAN": 1.153, "LDA": 1.128, "PBE0": 1.148, "ωB97M-V": 1.144, "Hartree–Fock": 1.203, "MP2": 1.146, "CCSD(T)": 1.154}, {"member": "Tc", "r²SCAN": 1.126, "LDA": 1.104, "PBE0": 1.123, "ωB97M-V": 1.123, "Hartree–Fock": 1.173, "MP2": 1.124, "CCSD(T)": 1.135}, {"member": "Ru", "r²SCAN": 1.107, "LDA": 1.084, "PBE0": 1.105, "ωB97M-V": 1.102, "Hartree–Fock": 1.153, "MP2": 1.096, "CCSD(T)": 1.108}, {"member": "Rh", "r²SCAN": 1.104, "LDA": 1.084, "PBE0": 1.104, "ωB97M-V": 1.103, "Hartree–Fock": 1.144, "MP2": 1.095, "CCSD(T)": 1.106}, {"member": "Pd", "r²SCAN": 1.151, "LDA": 1.131, "PBE0": 1.155, "ωB97M-V": 1.16, "Hartree–Fock": 1.194, "MP2": 1.145, "CCSD(T)": 1.152}, {"member": "Ag", "r²SCAN": 1.244, "LDA": 1.22, "PBE0": 1.251, "ωB97M-V": 1.255, "Hartree–Fock": 1.298, "MP2": 1.24, "CCSD(T)": 1.253}, {"member": "Cd", "r²SCAN": 1.325, "LDA": 1.3, "PBE0": 1.331, "ωB97M-V": 1.337, "Hartree–Fock": 1.385, "MP2": 1.33, "CCSD(T)": 1.338}, {"member": "In", "r²SCAN": 1.327, "LDA": 1.299, "PBE0": 1.331, "ωB97M-V": 1.336, "Hartree–Fock": 1.391, "MP2": 1.328, "CCSD(T)": 1.334}, {"member": "Sn", "r²SCAN": 1.307, "LDA": 1.277, "PBE0": 1.309, "ωB97M-V": 1.312, "Hartree–Fock": 1.377, "MP2": 1.298, "CCSD(T)": 1.307}, {"member": "Sb", "r²SCAN": 1.311, "LDA": 1.285, "PBE0": 1.31, "ωB97M-V": 1.313, "Hartree–Fock": 1.362, "MP2": 1.309, "CCSD(T)": 1.314}, {"member": "Te", "r²SCAN": 1.312, "LDA": 1.286, "PBE0": 1.31, "ωB97M-V": 1.31, "Hartree–Fock": 1.357, "MP2": 1.301, "CCSD(T)": 1.311}, {"member": "I", "r²SCAN": 1.355, "LDA": 1.33, "PBE0": 1.353, "ωB97M-V": 1.356, "Hartree–Fock": 1.398, "MP2": 1.349, "CCSD(T)": 1.357}, {"member": "Xe", "r²SCAN": 1.44, "LDA": 1.414, "PBE0": 1.438, "ωB97M-V": 1.447, "Hartree–Fock": 1.488, "MP2": 1.443, "CCSD(T)": 1.449}, {"member": "Cs", "r²SCAN": 1.415, "LDA": 1.391, "PBE0": 1.415, "ωB97M-V": 1.422, "Hartree–Fock": 1.488, "MP2": 1.425, "CCSD(T)": 1.431}, {"member": "Ba", "r²SCAN": 1.34, "LDA": 1.321, "PBE0": 1.344, "ωB97M-V": 1.352, "Hartree–Fock": 1.415, "MP2": 1.357, "CCSD(T)": 1.364}, {"member": "La", "r²SCAN": 1.274, "LDA": 1.252, "PBE0": 1.275, "ωB97M-V": 1.277, "Hartree–Fock": 1.337, "MP2": 1.286, "CCSD(T)": 1.293}, {"member": "Lu", "r²SCAN": 1.228, "LDA": 1.207, "PBE0": 1.234, "ωB97M-V": 1.238, "Hartree–Fock": 1.289, "MP2": 1.228, "CCSD(T)": 1.246}, {"member": "Hf", "r²SCAN": 1.21, "LDA": 1.187, "PBE0": 1.21, "ωB97M-V": 1.212, "Hartree–Fock": 1.254, "MP2": 1.204, "CCSD(T)": 1.219}, {"member": "Ta", "r²SCAN": 1.195, "LDA": 1.173, "PBE0": 1.194, "ωB97M-V": 1.196, "Hartree–Fock": 1.236, "MP2": 1.187, "CCSD(T)": 1.198}, {"member": "W", "r²SCAN": 1.194, "LDA": 1.17, "PBE0": 1.192, "ωB97M-V": 1.189, "Hartree–Fock": 1.242, "MP2": 1.186, "CCSD(T)": 1.194}, {"member": "Re", "r²SCAN": 1.178, "LDA": 1.16, "PBE0": 1.179, "ωB97M-V": 1.184, "Hartree–Fock": 1.225, "MP2": 1.178, "CCSD(T)": 1.188}, {"member": "Os", "r²SCAN": 1.162, "LDA": 1.143, "PBE0": 1.162, "ωB97M-V": 1.165, "Hartree–Fock": 1.203, "MP2": 1.158, "CCSD(T)": 1.169}, {"member": "Ir", "r²SCAN": 1.151, "LDA": 1.131, "PBE0": 1.151, "ωB97M-V": 1.152, "Hartree–Fock": 1.19, "MP2": 1.144, "CCSD(T)": 1.155}, {"member": "Pt", "r²SCAN": 1.166, "LDA": 1.147, "PBE0": 1.167, "ωB97M-V": 1.169, "Hartree–Fock": 1.208, "MP2": 1.156, "CCSD(T)": 1.167}, {"member": "Au", "r²SCAN": 1.243, "LDA": 1.222, "PBE0": 1.248, "ωB97M-V": 1.251, "Hartree–Fock": 1.3, "MP2": 1.241, "CCSD(T)": 1.253}, {"member": "Hg", "r²SCAN": 1.34, "LDA": 1.317, "PBE0": 1.344, "ωB97M-V": 1.349, "Hartree–Fock": 1.399, "MP2": 1.345, "CCSD(T)": 1.357}, {"member": "Tl", "r²SCAN": 1.354, "LDA": 1.327, "PBE0": 1.357, "ωB97M-V": 1.362, "Hartree–Fock": 1.424, "MP2": 1.352, "CCSD(T)": 1.364}, {"member": "Pb", "r²SCAN": 1.347, "LDA": 1.316, "PBE0": 1.347, "ωB97M-V": 1.351, "Hartree–Fock": 1.421, "MP2": 1.333, "CCSD(T)": 1.347}, {"member": "Bi", "r²SCAN": 1.363, "LDA": 1.333, "PBE0": 1.361, "ωB97M-V": 1.364, "Hartree–Fock": 1.421, "MP2": 1.359, "CCSD(T)": 1.365}], "agreement": {"margin": 0.005, "all methods but Hartree–Fock": {"on_each_member's_sign": {"agree": 68, "disagree": 0}, "on_each_pair's_order": {"agree": 2156, "disagree": 26, "too_close_to_tell": 96}}, "all methods": {"on_each_member's_sign": {"agree": 68, "disagree": 0}, "on_each_pair's_order": {"agree": 2091, "disagree": 89, "too_close_to_tell": 98}}, "LDA against r²SCAN": {"on_each_member's_sign": {"agree": 68, "disagree": 0}, "on_each_pair's_order": {"agree": 2208, "disagree": 1, "too_close_to_tell": 69}, "mean_difference": -0.0227, "mean_absolute_difference_as_percent_of_the_mean_size": 2.0, "mean_absolute_difference_in_changes_between_members_as_percent_of_their_mean_size": 3.4}, "PBE0 against r²SCAN": {"on_each_member's_sign": {"agree": 68, "disagree": 0}, "on_each_pair's_order": {"agree": 2204, "disagree": 0, "too_close_to_tell": 74}, "mean_difference": 0.000765, "mean_absolute_difference_as_percent_of_the_mean_size": 0.2, "mean_absolute_difference_in_changes_between_members_as_percent_of_their_mean_size": 2.2}, "ωB97M-V against r²SCAN": {"on_each_member's_sign": {"agree": 68, "disagree": 0}, "on_each_pair's_order": {"agree": 2193, "disagree": 5, "too_close_to_tell": 80}, "mean_difference": 0.00325, "mean_absolute_difference_as_percent_of_the_mean_size": 0.5, "mean_absolute_difference_in_changes_between_members_as_percent_of_their_mean_size": 4.0}, "MP2 against r²SCAN": {"on_each_member's_sign": {"agree": 68, "disagree": 0}, "on_each_pair's_order": {"agree": 2184, "disagree": 11, "too_close_to_tell": 83}, "mean_difference": -0.000691, "mean_absolute_difference_as_percent_of_the_mean_size": 0.6, "mean_absolute_difference_in_changes_between_members_as_percent_of_their_mean_size": 5.9}, "CCSD(T) against r²SCAN": {"on_each_member's_sign": {"agree": 68, "disagree": 0}, "on_each_pair's_order": {"agree": 2194, "disagree": 13, "too_close_to_tell": 71}, "mean_difference": 0.00824, "mean_absolute_difference_as_percent_of_the_mean_size": 0.7, "mean_absolute_difference_in_changes_between_members_as_percent_of_their_mean_size": 4.8}, "Hartree–Fock against r²SCAN": {"on_each_member's_sign": {"agree": 68, "disagree": 0}, "on_each_pair's_order": {"agree": 2126, "disagree": 64, "too_close_to_tell": 88}, "mean_difference": 0.0538, "mean_absolute_difference_as_percent_of_the_mean_size": 4.7, "mean_absolute_difference_in_changes_between_members_as_percent_of_their_mean_size": 15.4}}}, {"quantity": "the closest approach at 100 eV, in Å", "methods_and_checks": [{"for": ["H", "Li", "Be", "B", "N", "O", "F", "Ne", "Na", "Mg", "Al", "Si", "P", "S", "Cl", "Ar", "K", "Ca", "Sc", "Ti", "V", "Cr", "Mn", "Fe", "Co", "Ni", "Cu", "Zn", "Ga", "Ge", "As", "Se", "Br", "Kr", "Rb", "Sr", "Y", "Zr", "Nb", "Mo", "Ru", "Rh", "Pd", "Ag", "Cd", "In", "Sn", "Sb", "Te", "I", "Xe", "Cs", "Ba", "La", "Lu", "Hf", "Ta", "W", "Re", "Os", "Ir", "Pt", "Au", "Hg", "Tl", "Pb", "Bi"], "about": "All-electron calculations in PySCF, spin-unrestricted, with scalar relativity (spin-free X2C), Gaussian nuclei, density fitting and no spin–orbit coupling. The basis is Dyall's uncontracted all-electron triple-zeta one, to which we added even-tempered diffuse functions, and d and f functions in its gaps. It has no counterpoise correction. Of the functionals, r²SCAN is the main one, and only ωB97M-V has a term for dispersion. At each distance r²SCAN searched the spins and the numbers of filled σ, π, δ and φ orbitals, in the like double-zeta basis, with real orbitals and the symmetry C2v. It moved one electron at a time, tried the neighbouring distances' configurations and orbitals, and tried opposite spins on the two atoms. The other methods ranked up to twelve of its configurations within 2 eV of its lowest, in that basis. Its own lowest few and each of theirs were then run in the triple-zeta basis, where each method gives its lowest. They all start from r²SCAN's orbitals, so they can miss a state that it puts higher or lacks, as where Hartree–Fock would part the two spins further, or slide into another of the same symmetry. No solution's stability was tested, so one may be a saddle point, and too high. For each free atom, up to eight within 2 eV were run in every method. A d-block atom was also run from every high-spin filling of its s and d orbitals, and of their hybrids. Under about 100 eV, Hartree–Fock then made a like search of its own for the pair, and gives the lower of its two results. MP2 and CCSD(T) weren't run on that search's states. The turning point of a head-on collision with that energy in the centre-of-mass frame, by interpolating each method's energies. MP2 and CCSD(T) freeze the inner shells of heavy pairs. Hartree–Fock has no correlation, so it's also tallied apart. Pairs of noble gases missed our check against 26 curves of 14 pairs, which were fitted to the scattering of fast beams between 1954 and 1974, and mostly come from one review (Leonas, Sov. Phys. Usp. 15, 266 (1973)). At the middles of those curves, from 0.4 to 78 eV, r²SCAN's closest approach is off by a mean 5.4% (the mark was 5%, the signed mean is +3.7% and the worst 13%), CCSD(T)'s by 5.4% and the ZBL formula's by 9.7%. In its changes between pairs, of a mean 0.61 Å, r²SCAN is off by 21% (the mark was a third), with the right sign in 219 of the 222 over 0.1 Å. Other pairs are unchecked."}, {"for": ["Tc"], "about": "All-electron calculations in PySCF, spin-unrestricted, with scalar relativity (spin-free X2C), Gaussian nuclei, density fitting and no spin–orbit coupling. The basis is Dyall's uncontracted all-electron triple-zeta one, to which we added even-tempered diffuse functions, and d and f functions in its gaps. It has no counterpoise correction. Of the functionals, r²SCAN is the main one, and only ωB97M-V has a term for dispersion. At each distance r²SCAN searched the spins and the numbers of filled σ, π, δ and φ orbitals, in the like double-zeta basis, with real orbitals and the symmetry C2v. It moved one electron at a time, tried the neighbouring distances' configurations and orbitals, and tried opposite spins on the two atoms. The other methods ranked up to twelve of its configurations within 2 eV of its lowest, in that basis. Its own lowest few and each of theirs were then run in the triple-zeta basis, where each method gives its lowest. They all start from r²SCAN's orbitals, so they can miss a state that it puts higher or lacks, as where Hartree–Fock would part the two spins further, or slide into another of the same symmetry. No solution's stability was tested, so one may be a saddle point, and too high. For each free atom, up to eight within 2 eV were run in every method. A d-block atom was also run from every high-spin filling of its s and d orbitals, and of their hybrids. Under about 100 eV, Hartree–Fock then made a like search of its own for the pair, and gives the lower of its two results. MP2 and CCSD(T) weren't run on that search's states. Since r²SCAN doesn't keep Tc's d⁵s², every method, with MP2 and CCSD(T), was also run under about 15 eV from the free atoms' Hartree–Fock orbitals, with Tc in that state and any spins opposed, and gives its lowest result. The turning point of a head-on collision with that energy in the centre-of-mass frame, by interpolating each method's energies. MP2 and CCSD(T) freeze the inner shells of heavy pairs. Hartree–Fock has no correlation, so it's also tallied apart. Pairs of noble gases missed our check against 26 curves of 14 pairs, which were fitted to the scattering of fast beams between 1954 and 1974, and mostly come from one review (Leonas, Sov. Phys. Usp. 15, 266 (1973)). At the middles of those curves, from 0.4 to 78 eV, r²SCAN's closest approach is off by a mean 5.4% (the mark was 5%, the signed mean is +3.7% and the worst 13%), CCSD(T)'s by 5.4% and the ZBL formula's by 9.7%. In its changes between pairs, of a mean 0.61 Å, r²SCAN is off by 21% (the mark was a third), with the right sign in 219 of the 222 over 0.1 Å. Other pairs are unchecked."}], "members": [{"member": "H", "r²SCAN": 0.284, "LDA": 0.284, "PBE0": 0.285, "ωB97M-V": 0.284, "Hartree–Fock": 0.286, "MP2": 0.285, "CCSD(T)": 0.285}, {"member": "Li", "r²SCAN": 0.419, "LDA": 0.417, "PBE0": 0.419, "ωB97M-V": 0.419, "Hartree–Fock": 0.422, "MP2": 0.419, "CCSD(T)": 0.42}, {"member": "Be", "r²SCAN": 0.454, "LDA": 0.45, "PBE0": 0.454, "ωB97M-V": 0.455, "Hartree–Fock": 0.459, "MP2": 0.455, "CCSD(T)": 0.456}, {"member": "B", "r²SCAN": 0.491, "LDA": 0.487, "PBE0": 0.492, "ωB97M-V": 0.492, "Hartree–Fock": 0.497, "MP2": 0.492, "CCSD(T)": 0.494}, {"member": "N", "r²SCAN": 0.542, "LDA": 0.538, "PBE0": 0.541, "ωB97M-V": 0.542, "Hartree–Fock": 0.547, "MP2": 0.542, "CCSD(T)": 0.543}, {"member": "O", "r²SCAN": 0.542, "LDA": 0.539, "PBE0": 0.542, "ωB97M-V": 0.542, "Hartree–Fock": 0.546, "MP2": 0.542, "CCSD(T)": 0.543}, {"member": "F", "r²SCAN": 0.557, "LDA": 0.554, "PBE0": 0.557, "ωB97M-V": 0.557, "Hartree–Fock": 0.559, "MP2": 0.557, "CCSD(T)": 0.558}, {"member": "Ne", "r²SCAN": 0.594, "LDA": 0.591, "PBE0": 0.593, "ωB97M-V": 0.594, "Hartree–Fock": 0.595, "MP2": 0.594, "CCSD(T)": 0.594}, {"member": "Na", "r²SCAN": 0.62, "LDA": 0.616, "PBE0": 0.619, "ωB97M-V": 0.62, "Hartree–Fock": 0.622, "MP2": 0.62, "CCSD(T)": 0.621}, {"member": "Mg", "r²SCAN": 0.644, "LDA": 0.64, "PBE0": 0.644, "ωB97M-V": 0.645, "Hartree–Fock": 0.648, "MP2": 0.645, "CCSD(T)": 0.646}, {"member": "Al", "r²SCAN": 0.656, "LDA": 0.652, "PBE0": 0.656, "ωB97M-V": 0.657, "Hartree–Fock": 0.662, "MP2": 0.656, "CCSD(T)": 0.657}, {"member": "Si", "r²SCAN": 0.668, "LDA": 0.662, "PBE0": 0.667, "ωB97M-V": 0.667, "Hartree–Fock": 0.674, "MP2": 0.667, "CCSD(T)": 0.668}, {"member": "P", "r²SCAN": 0.691, "LDA": 0.685, "PBE0": 0.691, "ωB97M-V": 0.691, "Hartree–Fock": 0.698, "MP2": 0.692, "CCSD(T)": 0.692}, {"member": "S", "r²SCAN": 0.712, "LDA": 0.706, "PBE0": 0.711, "ωB97M-V": 0.712, "Hartree–Fock": 0.718, "MP2": 0.712, "CCSD(T)": 0.713}, {"member": "Cl", "r²SCAN": 0.727, "LDA": 0.722, "PBE0": 0.727, "ωB97M-V": 0.728, "Hartree–Fock": 0.732, "MP2": 0.727, "CCSD(T)": 0.728}, {"member": "Ar", "r²SCAN": 0.742, "LDA": 0.737, "PBE0": 0.741, "ωB97M-V": 0.743, "Hartree–Fock": 0.747, "MP2": 0.743, "CCSD(T)": 0.743}, {"member": "K", "r²SCAN": 0.74, "LDA": 0.735, "PBE0": 0.739, "ωB97M-V": 0.74, "Hartree–Fock": 0.747, "MP2": 0.741, "CCSD(T)": 0.742}, {"member": "Ca", "r²SCAN": 0.727, "LDA": 0.722, "PBE0": 0.727, "ωB97M-V": 0.728, "Hartree–Fock": 0.735, "MP2": 0.729, "CCSD(T)": 0.73}, {"member": "Sc", "r²SCAN": 0.717, "LDA": 0.712, "PBE0": 0.717, "ωB97M-V": 0.717, "Hartree–Fock": 0.723, "MP2": 0.718, "CCSD(T)": 0.719}, {"member": "Ti", "r²SCAN": 0.71, "LDA": 0.705, "PBE0": 0.71, "ωB97M-V": 0.711, "Hartree–Fock": 0.717, "MP2": 0.711, "CCSD(T)": 0.712}, {"member": "V", "r²SCAN": 0.704, "LDA": 0.699, "PBE0": 0.704, "ωB97M-V": 0.705, "Hartree–Fock": 0.711, "MP2": 0.704, "CCSD(T)": 0.706}, {"member": "Cr", "r²SCAN": 0.702, "LDA": 0.697, "PBE0": 0.702, "ωB97M-V": 0.703, "Hartree–Fock": 0.708, "MP2": 0.702, "CCSD(T)": 0.703}, {"member": "Mn", "r²SCAN": 0.698, "LDA": 0.691, "PBE0": 0.698, "ωB97M-V": 0.699, "Hartree–Fock": 0.707, "MP2": 0.697, "CCSD(T)": 0.7}, {"member": "Fe", "r²SCAN": 0.69, "LDA": 0.684, "PBE0": 0.691, "ωB97M-V": 0.691, "Hartree–Fock": 0.701, "MP2": 0.687, "CCSD(T)": 0.692}, {"member": "Co", "r²SCAN": 0.686, "LDA": 0.681, "PBE0": 0.686, "ωB97M-V": 0.687, "Hartree–Fock": 0.695, "MP2": 0.685, "CCSD(T)": 0.687}, {"member": "Ni", "r²SCAN": 0.69, "LDA": 0.686, "PBE0": 0.69, "ωB97M-V": 0.691, "Hartree–Fock": 0.695, "MP2": 0.689, "CCSD(T)": 0.69}, {"member": "Cu", "r²SCAN": 0.702, "LDA": 0.7, "PBE0": 0.703, "ωB97M-V": 0.704, "Hartree–Fock": 0.703, "MP2": 0.704, "CCSD(T)": 0.703}, {"member": "Zn", "r²SCAN": 0.725, "LDA": 0.722, "PBE0": 0.725, "ωB97M-V": 0.726, "Hartree–Fock": 0.728, "MP2": 0.726, "CCSD(T)": 0.726}, {"member": "Ga", "r²SCAN": 0.738, "LDA": 0.734, "PBE0": 0.738, "ωB97M-V": 0.739, "Hartree–Fock": 0.743, "MP2": 0.738, "CCSD(T)": 0.739}, {"member": "Ge", "r²SCAN": 0.746, "LDA": 0.741, "PBE0": 0.746, "ωB97M-V": 0.747, "Hartree–Fock": 0.753, "MP2": 0.745, "CCSD(T)": 0.747}, {"member": "As", "r²SCAN": 0.769, "LDA": 0.763, "PBE0": 0.769, "ωB97M-V": 0.769, "Hartree–Fock": 0.777, "MP2": 0.769, "CCSD(T)": 0.77}, {"member": "Se", "r²SCAN": 0.788, "LDA": 0.782, "PBE0": 0.788, "ωB97M-V": 0.788, "Hartree–Fock": 0.796, "MP2": 0.787, "CCSD(T)": 0.789}, {"member": "Br", "r²SCAN": 0.808, "LDA": 0.802, "PBE0": 0.807, "ωB97M-V": 0.808, "Hartree–Fock": 0.815, "MP2": 0.807, "CCSD(T)": 0.808}, {"member": "Kr", "r²SCAN": 0.829, "LDA": 0.824, "PBE0": 0.829, "ωB97M-V": 0.83, "Hartree–Fock": 0.836, "MP2": 0.829, "CCSD(T)": 0.83}, {"member": "Rb", "r²SCAN": 0.832, "LDA": 0.826, "PBE0": 0.832, "ωB97M-V": 0.832, "Hartree–Fock": 0.84, "MP2": 0.833, "CCSD(T)": 0.834}, {"member": "Sr", "r²SCAN": 0.824, "LDA": 0.819, "PBE0": 0.824, "ωB97M-V": 0.825, "Hartree–Fock": 0.832, "MP2": 0.825, "CCSD(T)": 0.827}, {"member": "Y", "r²SCAN": 0.817, "LDA": 0.812, "PBE0": 0.817, "ωB97M-V": 0.818, "Hartree–Fock": 0.823, "MP2": 0.818, "CCSD(T)": 0.819}, {"member": "Zr", "r²SCAN": 0.813, "LDA": 0.807, "PBE0": 0.812, "ωB97M-V": 0.813, "Hartree–Fock": 0.818, "MP2": 0.813, "CCSD(T)": 0.814}, {"member": "Nb", "r²SCAN": 0.809, "LDA": 0.803, "PBE0": 0.808, "ωB97M-V": 0.808, "Hartree–Fock": 0.815, "MP2": 0.809, "CCSD(T)": 0.81}, {"member": "Mo", "r²SCAN": 0.808, "LDA": 0.802, "PBE0": 0.807, "ωB97M-V": 0.807, "Hartree–Fock": 0.813, "MP2": 0.808, "CCSD(T)": 0.809}, {"member": "Tc", "r²SCAN": 0.801, "LDA": 0.795, "PBE0": 0.8, "ωB97M-V": 0.801, "Hartree–Fock": 0.808, "MP2": 0.801, "CCSD(T)": 0.803}, {"member": "Ru", "r²SCAN": 0.794, "LDA": 0.789, "PBE0": 0.794, "ωB97M-V": 0.794, "Hartree–Fock": 0.801, "MP2": 0.793, "CCSD(T)": 0.795}, {"member": "Rh", "r²SCAN": 0.791, "LDA": 0.787, "PBE0": 0.791, "ωB97M-V": 0.791, "Hartree–Fock": 0.796, "MP2": 0.79, "CCSD(T)": 0.792}, {"member": "Pd", "r²SCAN": 0.797, "LDA": 0.794, "PBE0": 0.797, "ωB97M-V": 0.798, "Hartree–Fock": 0.8, "MP2": 0.797, "CCSD(T)": 0.797}, {"member": "Ag", "r²SCAN": 0.812, "LDA": 0.808, "PBE0": 0.812, "ωB97M-V": 0.813, "Hartree–Fock": 0.815, "MP2": 0.812, "CCSD(T)": 0.812}, {"member": "Cd", "r²SCAN": 0.83, "LDA": 0.826, "PBE0": 0.83, "ωB97M-V": 0.831, "Hartree–Fock": 0.834, "MP2": 0.83, "CCSD(T)": 0.831}, {"member": "In", "r²SCAN": 0.841, "LDA": 0.836, "PBE0": 0.841, "ωB97M-V": 0.842, "Hartree–Fock": 0.848, "MP2": 0.84, "CCSD(T)": 0.842}, {"member": "Sn", "r²SCAN": 0.848, "LDA": 0.842, "PBE0": 0.848, "ωB97M-V": 0.848, "Hartree–Fock": 0.856, "MP2": 0.846, "CCSD(T)": 0.848}, {"member": "Sb", "r²SCAN": 0.868, "LDA": 0.861, "PBE0": 0.867, "ωB97M-V": 0.868, "Hartree–Fock": 0.877, "MP2": 0.867, "CCSD(T)": 0.869}, {"member": "Te", "r²SCAN": 0.884, "LDA": 0.877, "PBE0": 0.883, "ωB97M-V": 0.885, "Hartree–Fock": 0.893, "MP2": 0.883, "CCSD(T)": 0.885}, {"member": "I", "r²SCAN": 0.899, "LDA": 0.893, "PBE0": 0.899, "ωB97M-V": 0.901, "Hartree–Fock": 0.909, "MP2": 0.9, "CCSD(T)": 0.901}, {"member": "Xe", "r²SCAN": 0.919, "LDA": 0.912, "PBE0": 0.919, "ωB97M-V": 0.92, "Hartree–Fock": 0.929, "MP2": 0.92, "CCSD(T)": 0.922}, {"member": "Cs", "r²SCAN": 0.914, "LDA": 0.907, "PBE0": 0.914, "ωB97M-V": 0.916, "Hartree–Fock": 0.927, "MP2": 0.917, "CCSD(T)": 0.918}, {"member": "Ba", "r²SCAN": 0.898, "LDA": 0.891, "PBE0": 0.899, "ωB97M-V": 0.9, "Hartree–Fock": 0.913, "MP2": 0.902, "CCSD(T)": 0.904}, {"member": "La", "r²SCAN": 0.882, "LDA": 0.875, "PBE0": 0.883, "ωB97M-V": 0.884, "Hartree–Fock": 0.898, "MP2": 0.886, "CCSD(T)": 0.888}, {"member": "Lu", "r²SCAN": 0.83, "LDA": 0.826, "PBE0": 0.831, "ωB97M-V": 0.831, "Hartree–Fock": 0.836, "MP2": 0.829, "CCSD(T)": 0.832}, {"member": "Hf", "r²SCAN": 0.832, "LDA": 0.828, "PBE0": 0.833, "ωB97M-V": 0.834, "Hartree–Fock": 0.838, "MP2": 0.831, "CCSD(T)": 0.833}, {"member": "Ta", "r²SCAN": 0.833, "LDA": 0.829, "PBE0": 0.834, "ωB97M-V": 0.835, "Hartree–Fock": 0.84, "MP2": 0.832, "CCSD(T)": 0.835}, {"member": "W", "r²SCAN": 0.837, "LDA": 0.832, "PBE0": 0.837, "ωB97M-V": 0.837, "Hartree–Fock": 0.843, "MP2": 0.836, "CCSD(T)": 0.837}, {"member": "Re", "r²SCAN": 0.838, "LDA": 0.833, "PBE0": 0.838, "ωB97M-V": 0.839, "Hartree–Fock": 0.846, "MP2": 0.838, "CCSD(T)": 0.84}, {"member": "Os", "r²SCAN": 0.835, "LDA": 0.83, "PBE0": 0.835, "ωB97M-V": 0.836, "Hartree–Fock": 0.842, "MP2": 0.834, "CCSD(T)": 0.836}, {"member": "Ir", "r²SCAN": 0.834, "LDA": 0.83, "PBE0": 0.834, "ωB97M-V": 0.835, "Hartree–Fock": 0.839, "MP2": 0.833, "CCSD(T)": 0.835}, {"member": "Pt", "r²SCAN": 0.84, "LDA": 0.835, "PBE0": 0.84, "ωB97M-V": 0.84, "Hartree–Fock": 0.844, "MP2": 0.838, "CCSD(T)": 0.839}, {"member": "Au", "r²SCAN": 0.855, "LDA": 0.851, "PBE0": 0.855, "ωB97M-V": 0.856, "Hartree–Fock": 0.859, "MP2": 0.856, "CCSD(T)": 0.857}, {"member": "Hg", "r²SCAN": 0.875, "LDA": 0.871, "PBE0": 0.875, "ωB97M-V": 0.875, "Hartree–Fock": 0.878, "MP2": 0.876, "CCSD(T)": 0.877}, {"member": "Tl", "r²SCAN": 0.887, "LDA": 0.881, "PBE0": 0.886, "ωB97M-V": 0.887, "Hartree–Fock": 0.892, "MP2": 0.887, "CCSD(T)": 0.888}, {"member": "Pb", "r²SCAN": 0.895, "LDA": 0.888, "PBE0": 0.894, "ωB97M-V": 0.894, "Hartree–Fock": 0.902, "MP2": 0.894, "CCSD(T)": 0.895}, {"member": "Bi", "r²SCAN": 0.914, "LDA": 0.907, "PBE0": 0.913, "ωB97M-V": 0.914, "Hartree–Fock": 0.923, "MP2": 0.913, "CCSD(T)": 0.915}], "agreement": {"margin": 0.005, "all methods but Hartree–Fock": {"on_each_member's_sign": {"agree": 68, "disagree": 0}, "on_each_pair's_order": {"agree": 2173, "disagree": 0, "too_close_to_tell": 105}}, "all methods": {"on_each_member's_sign": {"agree": 68, "disagree": 0}, "on_each_pair's_order": {"agree": 2163, "disagree": 1, "too_close_to_tell": 114}}, "LDA against r²SCAN": {"on_each_member's_sign": {"agree": 68, "disagree": 0}, "on_each_pair's_order": {"agree": 2184, "disagree": 0, "too_close_to_tell": 94}, "mean_difference": -0.00493, "mean_absolute_difference_as_percent_of_the_mean_size": 0.7, "mean_absolute_difference_in_changes_between_members_as_percent_of_their_mean_size": 1.1}, "PBE0 against r²SCAN": {"on_each_member's_sign": {"agree": 68, "disagree": 0}, "on_each_pair's_order": {"agree": 2188, "disagree": 0, "too_close_to_tell": 90}, "mean_difference": -0.000118, "mean_absolute_difference_as_percent_of_the_mean_size": 0.1, "mean_absolute_difference_in_changes_between_members_as_percent_of_their_mean_size": 0.5}, "ωB97M-V against r²SCAN": {"on_each_member's_sign": {"agree": 68, "disagree": 0}, "on_each_pair's_order": {"agree": 2186, "disagree": 0, "too_close_to_tell": 92}, "mean_difference": 0.000603, "mean_absolute_difference_as_percent_of_the_mean_size": 0.1, "mean_absolute_difference_in_changes_between_members_as_percent_of_their_mean_size": 0.6}, "MP2 against r²SCAN": {"on_each_member's_sign": {"agree": 68, "disagree": 0}, "on_each_pair's_order": {"agree": 2181, "disagree": 0, "too_close_to_tell": 97}, "mean_difference": 7.35e-05, "mean_absolute_difference_as_percent_of_the_mean_size": 0.1, "mean_absolute_difference_in_changes_between_members_as_percent_of_their_mean_size": 1.0}, "CCSD(T) against r²SCAN": {"on_each_member's_sign": {"agree": 68, "disagree": 0}, "on_each_pair's_order": {"agree": 2180, "disagree": 0, "too_close_to_tell": 98}, "mean_difference": 0.0014, "mean_absolute_difference_as_percent_of_the_mean_size": 0.2, "mean_absolute_difference_in_changes_between_members_as_percent_of_their_mean_size": 0.8}, "Hartree–Fock against r²SCAN": {"on_each_member's_sign": {"agree": 68, "disagree": 0}, "on_each_pair's_order": {"agree": 2173, "disagree": 0, "too_close_to_tell": 105}, "mean_difference": 0.00634, "mean_absolute_difference_as_percent_of_the_mean_size": 0.8, "mean_absolute_difference_in_changes_between_members_as_percent_of_their_mean_size": 2.3}}}, {"quantity": "the closest approach at 100 eV less the ZBL formula's, in % of that", "methods_and_checks": [{"for": ["H", "Li", "Be", "B", "N", "O", "F", "Ne", "Na", "Mg", "Al", "Si", "P", "S", "Cl", "Ar", "K", "Ca", "Sc", "Ti", "V", "Cr", "Mn", "Fe", "Co", "Ni", "Cu", "Zn", "Ga", "Ge", "As", "Se", "Br", "Kr", "Rb", "Sr", "Y", "Zr", "Nb", "Mo", "Ru", "Rh", "Pd", "Ag", "Cd", "In", "Sn", "Sb", "Te", "I", "Xe", "Cs", "Ba", "La", "Lu", "Hf", "Ta", "W", "Re", "Os", "Ir", "Pt", "Au", "Hg", "Tl", "Pb", "Bi"], "about": "All-electron calculations in PySCF, spin-unrestricted, with scalar relativity (spin-free X2C), Gaussian nuclei, density fitting and no spin–orbit coupling. The basis is Dyall's uncontracted all-electron triple-zeta one, to which we added even-tempered diffuse functions, and d and f functions in its gaps. It has no counterpoise correction. Of the functionals, r²SCAN is the main one, and only ωB97M-V has a term for dispersion. At each distance r²SCAN searched the spins and the numbers of filled σ, π, δ and φ orbitals, in the like double-zeta basis, with real orbitals and the symmetry C2v. It moved one electron at a time, tried the neighbouring distances' configurations and orbitals, and tried opposite spins on the two atoms. The other methods ranked up to twelve of its configurations within 2 eV of its lowest, in that basis. Its own lowest few and each of theirs were then run in the triple-zeta basis, where each method gives its lowest. They all start from r²SCAN's orbitals, so they can miss a state that it puts higher or lacks, as where Hartree–Fock would part the two spins further, or slide into another of the same symmetry. No solution's stability was tested, so one may be a saddle point, and too high. For each free atom, up to eight within 2 eV were run in every method. A d-block atom was also run from every high-spin filling of its s and d orbitals, and of their hybrids. Under about 100 eV, Hartree–Fock then made a like search of its own for the pair, and gives the lower of its two results. MP2 and CCSD(T) weren't run on that search's states. The turning point of a head-on collision with that energy in the centre-of-mass frame, by interpolating each method's energies. MP2 and CCSD(T) freeze the inner shells of heavy pairs. Hartree–Fock has no correlation, so it's also tallied apart. Pairs of noble gases missed our check against 26 curves of 14 pairs, which were fitted to the scattering of fast beams between 1954 and 1974, and mostly come from one review (Leonas, Sov. Phys. Usp. 15, 266 (1973)). At the middles of those curves, from 0.4 to 78 eV, r²SCAN's closest approach is off by a mean 5.4% (the mark was 5%, the signed mean is +3.7% and the worst 13%), CCSD(T)'s by 5.4% and the ZBL formula's by 9.7%. In its changes between pairs, of a mean 0.61 Å, r²SCAN is off by 21% (the mark was a third), with the right sign in 219 of the 222 over 0.1 Å. Other pairs are unchecked."}, {"for": ["Tc"], "about": "All-electron calculations in PySCF, spin-unrestricted, with scalar relativity (spin-free X2C), Gaussian nuclei, density fitting and no spin–orbit coupling. The basis is Dyall's uncontracted all-electron triple-zeta one, to which we added even-tempered diffuse functions, and d and f functions in its gaps. It has no counterpoise correction. Of the functionals, r²SCAN is the main one, and only ωB97M-V has a term for dispersion. At each distance r²SCAN searched the spins and the numbers of filled σ, π, δ and φ orbitals, in the like double-zeta basis, with real orbitals and the symmetry C2v. It moved one electron at a time, tried the neighbouring distances' configurations and orbitals, and tried opposite spins on the two atoms. The other methods ranked up to twelve of its configurations within 2 eV of its lowest, in that basis. Its own lowest few and each of theirs were then run in the triple-zeta basis, where each method gives its lowest. They all start from r²SCAN's orbitals, so they can miss a state that it puts higher or lacks, as where Hartree–Fock would part the two spins further, or slide into another of the same symmetry. No solution's stability was tested, so one may be a saddle point, and too high. For each free atom, up to eight within 2 eV were run in every method. A d-block atom was also run from every high-spin filling of its s and d orbitals, and of their hybrids. Under about 100 eV, Hartree–Fock then made a like search of its own for the pair, and gives the lower of its two results. MP2 and CCSD(T) weren't run on that search's states. Since r²SCAN doesn't keep Tc's d⁵s², every method, with MP2 and CCSD(T), was also run under about 15 eV from the free atoms' Hartree–Fock orbitals, with Tc in that state and any spins opposed, and gives its lowest result. The turning point of a head-on collision with that energy in the centre-of-mass frame, by interpolating each method's energies. MP2 and CCSD(T) freeze the inner shells of heavy pairs. Hartree–Fock has no correlation, so it's also tallied apart. Pairs of noble gases missed our check against 26 curves of 14 pairs, which were fitted to the scattering of fast beams between 1954 and 1974, and mostly come from one review (Leonas, Sov. Phys. Usp. 15, 266 (1973)). At the middles of those curves, from 0.4 to 78 eV, r²SCAN's closest approach is off by a mean 5.4% (the mark was 5%, the signed mean is +3.7% and the worst 13%), CCSD(T)'s by 5.4% and the ZBL formula's by 9.7%. In its changes between pairs, of a mean 0.61 Å, r²SCAN is off by 21% (the mark was a third), with the right sign in 219 of the 222 over 0.1 Å. Other pairs are unchecked."}], "members": [{"member": "H", "r²SCAN": 5.8, "LDA": 5.7, "PBE0": 5.9, "ωB97M-V": 5.8, "Hartree–Fock": 6.4, "MP2": 6.0, "CCSD(T)": 6.0}, {"member": "Li", "r²SCAN": -1.5, "LDA": -2.1, "PBE0": -1.5, "ωB97M-V": -1.5, "Hartree–Fock": -0.7, "MP2": -1.4, "CCSD(T)": -1.4}, {"member": "Be", "r²SCAN": -3.4, "LDA": -4.3, "PBE0": -3.4, "ωB97M-V": -3.3, "Hartree–Fock": -2.4, "MP2": -3.3, "CCSD(T)": -3.1}, {"member": "B", "r²SCAN": -2.9, "LDA": -3.8, "PBE0": -2.9, "ωB97M-V": -2.8, "Hartree–Fock": -1.9, "MP2": -2.8, "CCSD(T)": -2.5}, {"member": "N", "r²SCAN": -3.5, "LDA": -4.1, "PBE0": -3.5, "ωB97M-V": -3.5, "Hartree–Fock": -2.5, "MP2": -3.4, "CCSD(T)": -3.3}, {"member": "O", "r²SCAN": -7.1, "LDA": -7.7, "PBE0": -7.1, "ωB97M-V": -7.1, "Hartree–Fock": -6.4, "MP2": -7.1, "CCSD(T)": -7.0}, {"member": "F", "r²SCAN": -7.6, "LDA": -8.2, "PBE0": -7.7, "ωB97M-V": -7.6, "Hartree–Fock": -7.3, "MP2": -7.7, "CCSD(T)": -7.5}, {"member": "Ne", "r²SCAN": -4.3, "LDA": -4.8, "PBE0": -4.4, "ωB97M-V": -4.3, "Hartree–Fock": -4.2, "MP2": -4.3, "CCSD(T)": -4.2}, {"member": "Na", "r²SCAN": -2.6, "LDA": -3.2, "PBE0": -2.7, "ωB97M-V": -2.5, "Hartree–Fock": -2.2, "MP2": -2.6, "CCSD(T)": -2.5}, {"member": "Mg", "r²SCAN": -1.1, "LDA": -1.7, "PBE0": -1.1, "ωB97M-V": -0.9, "Hartree–Fock": -0.5, "MP2": -1.0, "CCSD(T)": -0.9}, {"member": "Al", "r²SCAN": -1.2, "LDA": -1.9, "PBE0": -1.2, "ωB97M-V": -1.1, "Hartree–Fock": -0.4, "MP2": -1.2, "CCSD(T)": -1.1}, {"member": "Si", "r²SCAN": -1.4, "LDA": -2.2, "PBE0": -1.4, "ωB97M-V": -1.4, "Hartree–Fock": -0.5, "MP2": -1.4, "CCSD(T)": -1.3}, {"member": "P", "r²SCAN": 0.4, "LDA": -0.5, "PBE0": 0.3, "ωB97M-V": 0.3, "Hartree–Fock": 1.4, "MP2": 0.4, "CCSD(T)": 0.6}, {"member": "S", "r²SCAN": 1.8, "LDA": 1.0, "PBE0": 1.7, "ωB97M-V": 1.8, "Hartree–Fock": 2.7, "MP2": 1.8, "CCSD(T)": 1.9}, {"member": "Cl", "r²SCAN": 2.4, "LDA": 1.8, "PBE0": 2.4, "ωB97M-V": 2.5, "Hartree–Fock": 3.2, "MP2": 2.5, "CCSD(T)": 2.6}, {"member": "Ar", "r²SCAN": 3.2, "LDA": 2.5, "PBE0": 3.1, "ωB97M-V": 3.3, "Hartree–Fock": 3.9, "MP2": 3.3, "CCSD(T)": 3.4}, {"member": "K", "r²SCAN": 1.6, "LDA": 0.9, "PBE0": 1.6, "ωB97M-V": 1.7, "Hartree–Fock": 2.6, "MP2": 1.8, "CCSD(T)": 1.9}, {"member": "Ca", "r²SCAN": -1.3, "LDA": -2.0, "PBE0": -1.3, "ωB97M-V": -1.2, "Hartree–Fock": -0.2, "MP2": -1.0, "CCSD(T)": -0.9}, {"member": "Sc", "r²SCAN": -3.8, "LDA": -4.4, "PBE0": -3.8, "ωB97M-V": -3.6, "Hartree–Fock": -2.9, "MP2": -3.6, "CCSD(T)": -3.5}, {"member": "Ti", "r²SCAN": -5.6, "LDA": -6.3, "PBE0": -5.7, "ωB97M-V": -5.5, "Hartree–Fock": -4.7, "MP2": -5.5, "CCSD(T)": -5.3}, {"member": "V", "r²SCAN": -7.3, "LDA": -8.0, "PBE0": -7.3, "ωB97M-V": -7.3, "Hartree–Fock": -6.4, "MP2": -7.3, "CCSD(T)": -7.1}, {"member": "Cr", "r²SCAN": -8.4, "LDA": -9.1, "PBE0": -8.4, "ωB97M-V": -8.4, "Hartree–Fock": -7.6, "MP2": -8.4, "CCSD(T)": -8.3}, {"member": "Mn", "r²SCAN": -9.8, "LDA": -10.6, "PBE0": -9.7, "ωB97M-V": -9.6, "Hartree–Fock": -8.5, "MP2": -9.9, "CCSD(T)": -9.4}, {"member": "Fe", "r²SCAN": -11.5, "LDA": -12.3, "PBE0": -11.4, "ωB97M-V": -11.4, "Hartree–Fock": -10.1, "MP2": -11.8, "CCSD(T)": -11.2}, {"member": "Co", "r²SCAN": -12.7, "LDA": -13.3, "PBE0": -12.7, "ωB97M-V": -12.5, "Hartree–Fock": -11.6, "MP2": -12.9, "CCSD(T)": -12.5}, {"member": "Ni", "r²SCAN": -12.9, "LDA": -13.3, "PBE0": -12.9, "ωB97M-V": -12.8, "Hartree–Fock": -12.2, "MP2": -12.9, "CCSD(T)": -12.8}, {"member": "Cu", "r²SCAN": -11.9, "LDA": -12.2, "PBE0": -11.9, "ωB97M-V": -11.8, "Hartree–Fock": -11.8, "MP2": -11.7, "CCSD(T)": -11.8}, {"member": "Zn", "r²SCAN": -9.7, "LDA": -10.1, "PBE0": -9.7, "ωB97M-V": -9.6, "Hartree–Fock": -9.4, "MP2": -9.6, "CCSD(T)": -9.6}, {"member": "Ga", "r²SCAN": -8.7, "LDA": -9.2, "PBE0": -8.6, "ωB97M-V": -8.6, "Hartree–Fock": -8.0, "MP2": -8.7, "CCSD(T)": -8.6}, {"member": "Ge", "r²SCAN": -8.3, "LDA": -8.9, "PBE0": -8.2, "ωB97M-V": -8.2, "Hartree–Fock": -7.4, "MP2": -8.4, "CCSD(T)": -8.2}, {"member": "As", "r²SCAN": -6.1, "LDA": -6.7, "PBE0": -6.0, "ωB97M-V": -6.0, "Hartree–Fock": -5.1, "MP2": -6.1, "CCSD(T)": -5.9}, {"member": "Se", "r²SCAN": -4.3, "LDA": -5.0, "PBE0": -4.3, "ωB97M-V": -4.2, "Hartree–Fock": -3.3, "MP2": -4.4, "CCSD(T)": -4.2}, {"member": "Br", "r²SCAN": -2.4, "LDA": -3.1, "PBE0": -2.5, "ωB97M-V": -2.4, "Hartree–Fock": -1.5, "MP2": -2.5, "CCSD(T)": -2.3}, {"member": "Kr", "r²SCAN": -0.4, "LDA": -1.0, "PBE0": -0.4, "ωB97M-V": -0.3, "Hartree–Fock": 0.4, "MP2": -0.4, "CCSD(T)": -0.2}, {"member": "Rb", "r²SCAN": -0.5, "LDA": -1.2, "PBE0": -0.6, "ωB97M-V": -0.5, "Hartree–Fock": 0.4, "MP2": -0.5, "CCSD(T)": -0.3}, {"member": "Sr", "r²SCAN": -2.0, "LDA": -2.5, "PBE0": -2.0, "ωB97M-V": -1.8, "Hartree–Fock": -1.0, "MP2": -1.8, "CCSD(T)": -1.7}, {"member": "Y", "r²SCAN": -3.2, "LDA": -3.8, "PBE0": -3.3, "ωB97M-V": -3.2, "Hartree–Fock": -2.5, "MP2": -3.2, "CCSD(T)": -3.1}, {"member": "Zr", "r²SCAN": -4.2, "LDA": -4.9, "PBE0": -4.3, "ωB97M-V": -4.2, "Hartree–Fock": -3.6, "MP2": -4.2, "CCSD(T)": -4.1}, {"member": "Nb", "r²SCAN": -5.1, "LDA": -5.8, "PBE0": -5.2, "ωB97M-V": -5.2, "Hartree–Fock": -4.4, "MP2": -5.1, "CCSD(T)": -4.9}, {"member": "Mo", "r²SCAN": -5.7, "LDA": -6.3, "PBE0": -5.8, "ωB97M-V": -5.8, "Hartree–Fock": -5.0, "MP2": -5.6, "CCSD(T)": -5.5}, {"member": "Tc", "r²SCAN": -6.8, "LDA": -7.5, "PBE0": -7.0, "ωB97M-V": -6.9, "Hartree–Fock": -6.0, "MP2": -6.8, "CCSD(T)": -6.6}, {"member": "Ru", "r²SCAN": -8.0, "LDA": -8.6, "PBE0": -8.1, "ωB97M-V": -8.1, "Hartree–Fock": -7.2, "MP2": -8.2, "CCSD(T)": -8.0}, {"member": "Rh", "r²SCAN": -8.7, "LDA": -9.2, "PBE0": -8.7, "ωB97M-V": -8.7, "Hartree–Fock": -8.2, "MP2": -8.8, "CCSD(T)": -8.7}, {"member": "Pd", "r²SCAN": -8.4, "LDA": -8.8, "PBE0": -8.4, "ωB97M-V": -8.3, "Hartree–Fock": -8.1, "MP2": -8.4, "CCSD(T)": -8.4}, {"member": "Ag", "r²SCAN": -7.0, "LDA": -7.5, "PBE0": -7.0, "ωB97M-V": -7.0, "Hartree–Fock": -6.7, "MP2": -7.1, "CCSD(T)": -7.0}, {"member": "Cd", "r²SCAN": -5.3, "LDA": -5.8, "PBE0": -5.3, "ωB97M-V": -5.3, "Hartree–Fock": -4.9, "MP2": -5.4, "CCSD(T)": -5.2}, {"member": "In", "r²SCAN": -4.4, "LDA": -5.0, "PBE0": -4.4, "ωB97M-V": -4.3, "Hartree–Fock": -3.7, "MP2": -4.5, "CCSD(T)": -4.3}, {"member": "Sn", "r²SCAN": -4.0, "LDA": -4.7, "PBE0": -4.0, "ωB97M-V": -4.0, "Hartree–Fock": -3.1, "MP2": -4.2, "CCSD(T)": -3.9}, {"member": "Sb", "r²SCAN": -2.1, "LDA": -2.8, "PBE0": -2.1, "ωB97M-V": -2.0, "Hartree–Fock": -1.0, "MP2": -2.2, "CCSD(T)": -2.0}, {"member": "Te", "r²SCAN": -0.6, "LDA": -1.3, "PBE0": -0.6, "ωB97M-V": -0.4, "Hartree–Fock": 0.4, "MP2": -0.6, "CCSD(T)": -0.4}, {"member": "I", "r²SCAN": 0.9, "LDA": 0.1, "PBE0": 0.8, "ωB97M-V": 1.0, "Hartree–Fock": 1.9, "MP2": 0.9, "CCSD(T)": 1.1}, {"member": "Xe", "r²SCAN": 2.7, "LDA": 2.0, "PBE0": 2.7, "ωB97M-V": 2.9, "Hartree–Fock": 3.9, "MP2": 2.9, "CCSD(T)": 3.0}, {"member": "Cs", "r²SCAN": 1.9, "LDA": 1.1, "PBE0": 1.9, "ωB97M-V": 2.1, "Hartree–Fock": 3.3, "MP2": 2.2, "CCSD(T)": 2.3}, {"member": "Ba", "r²SCAN": -0.2, "LDA": -0.9, "PBE0": -0.1, "ωB97M-V": 0.0, "Hartree–Fock": 1.5, "MP2": 0.2, "CCSD(T)": 0.4}, {"member": "La", "r²SCAN": -2.2, "LDA": -3.1, "PBE0": -2.2, "ωB97M-V": -2.1, "Hartree–Fock": -0.5, "MP2": -1.8, "CCSD(T)": -1.6}, {"member": "Lu", "r²SCAN": -11.2, "LDA": -11.6, "PBE0": -11.1, "ωB97M-V": -11.0, "Hartree–Fock": -10.5, "MP2": -11.3, "CCSD(T)": -11.0}, {"member": "Hf", "r²SCAN": -11.1, "LDA": -11.6, "PBE0": -11.1, "ωB97M-V": -11.0, "Hartree–Fock": -10.5, "MP2": -11.2, "CCSD(T)": -11.0}, {"member": "Ta", "r²SCAN": -11.2, "LDA": -11.7, "PBE0": -11.2, "ωB97M-V": -11.0, "Hartree–Fock": -10.5, "MP2": -11.3, "CCSD(T)": -11.0}, {"member": "W", "r²SCAN": -11.0, "LDA": -11.5, "PBE0": -11.0, "ωB97M-V": -11.0, "Hartree–Fock": -10.4, "MP2": -11.1, "CCSD(T)": -11.0}, {"member": "Re", "r²SCAN": -11.0, "LDA": -11.6, "PBE0": -11.0, "ωB97M-V": -10.9, "Hartree–Fock": -10.3, "MP2": -11.1, "CCSD(T)": -10.8}, {"member": "Os", "r²SCAN": -11.5, "LDA": -12.1, "PBE0": -11.5, "ωB97M-V": -11.5, "Hartree–Fock": -10.8, "MP2": -11.7, "CCSD(T)": -11.4}, {"member": "Ir", "r²SCAN": -11.8, "LDA": -12.3, "PBE0": -11.8, "ωB97M-V": -11.8, "Hartree–Fock": -11.3, "MP2": -12.0, "CCSD(T)": -11.7}, {"member": "Pt", "r²SCAN": -11.4, "LDA": -11.9, "PBE0": -11.4, "ωB97M-V": -11.4, "Hartree–Fock": -10.9, "MP2": -11.6, "CCSD(T)": -11.4}, {"member": "Au", "r²SCAN": -9.9, "LDA": -10.3, "PBE0": -9.9, "ωB97M-V": -9.9, "Hartree–Fock": -9.5, "MP2": -9.9, "CCSD(T)": -9.8}, {"member": "Hg", "r²SCAN": -8.0, "LDA": -8.4, "PBE0": -8.0, "ωB97M-V": -8.0, "Hartree–Fock": -7.7, "MP2": -7.9, "CCSD(T)": -7.8}, {"member": "Tl", "r²SCAN": -6.9, "LDA": -7.5, "PBE0": -7.0, "ωB97M-V": -6.9, "Hartree–Fock": -6.4, "MP2": -6.9, "CCSD(T)": -6.8}, {"member": "Pb", "r²SCAN": -6.3, "LDA": -6.9, "PBE0": -6.3, "ωB97M-V": -6.3, "Hartree–Fock": -5.5, "MP2": -6.4, "CCSD(T)": -6.2}, {"member": "Bi", "r²SCAN": -4.4, "LDA": -5.2, "PBE0": -4.5, "ωB97M-V": -4.4, "Hartree–Fock": -3.5, "MP2": -4.5, "CCSD(T)": -4.3}], "agreement": {"margin": 0.5, "all methods but Hartree–Fock": {"on_each_member's_sign": {"agree": 62, "disagree": 0, "too_close_to_tell": 6}, "on_each_pair's_order": {"agree": 2110, "disagree": 0, "too_close_to_tell": 168}}, "all methods": {"on_each_member's_sign": {"agree": 57, "disagree": 1, "too_close_to_tell": 10}, "on_each_pair's_order": {"agree": 2087, "disagree": 0, "too_close_to_tell": 191}}, "LDA against r²SCAN": {"on_each_member's_sign": {"agree": 63, "disagree": 0, "too_close_to_tell": 5}, "on_each_pair's_order": {"agree": 2125, "disagree": 0, "too_close_to_tell": 153}, "mean_difference": -0.619, "mean_absolute_difference_as_percent_of_the_mean_size": 10.9, "mean_absolute_difference_in_changes_between_members_as_percent_of_their_mean_size": 3.1}, "PBE0 against r²SCAN": {"on_each_member's_sign": {"agree": 64, "disagree": 0, "too_close_to_tell": 4}, "on_each_pair's_order": {"agree": 2130, "disagree": 0, "too_close_to_tell": 148}, "mean_difference": -0.0162, "mean_absolute_difference_as_percent_of_the_mean_size": 0.7, "mean_absolute_difference_in_changes_between_members_as_percent_of_their_mean_size": 1.2}, "ωB97M-V against r²SCAN": {"on_each_member's_sign": {"agree": 63, "disagree": 0, "too_close_to_tell": 5}, "on_each_pair's_order": {"agree": 2129, "disagree": 0, "too_close_to_tell": 149}, "mean_difference": 0.0618, "mean_absolute_difference_as_percent_of_the_mean_size": 1.3, "mean_absolute_difference_in_changes_between_members_as_percent_of_their_mean_size": 1.7}, "MP2 against r²SCAN": {"on_each_member's_sign": {"agree": 64, "disagree": 0, "too_close_to_tell": 4}, "on_each_pair's_order": {"agree": 2122, "disagree": 0, "too_close_to_tell": 156}, "mean_difference": 0.00735, "mean_absolute_difference_as_percent_of_the_mean_size": 1.8, "mean_absolute_difference_in_changes_between_members_as_percent_of_their_mean_size": 2.9}, "CCSD(T) against r²SCAN": {"on_each_member's_sign": {"agree": 63, "disagree": 0, "too_close_to_tell": 5}, "on_each_pair's_order": {"agree": 2127, "disagree": 0, "too_close_to_tell": 151}, "mean_difference": 0.174, "mean_absolute_difference_as_percent_of_the_mean_size": 3.1, "mean_absolute_difference_in_changes_between_members_as_percent_of_their_mean_size": 2.4}, "Hartree–Fock against r²SCAN": {"on_each_member's_sign": {"agree": 58, "disagree": 0, "too_close_to_tell": 10}, "on_each_pair's_order": {"agree": 2104, "disagree": 0, "too_close_to_tell": 174}, "mean_difference": 0.79, "mean_absolute_difference_as_percent_of_the_mean_size": 13.9, "mean_absolute_difference_in_changes_between_members_as_percent_of_their_mean_size": 6.6}}}, {"quantity": "the closest approach at 1000 eV, in Å", "methods_and_checks": [{"for": ["H", "Li", "Be", "B", "N", "O", "F", "Ne", "Na", "Mg", "Al", "Si", "P", "S", "Cl", "Ar", "K", "Ca", "Sc", "Ti", "V", "Cr", "Mn", "Fe", "Co", "Ni", "Cu", "Zn", "Ga", "Ge", "As", "Se", "Br", "Kr", "Rb", "Sr", "Y", "Zr", "Nb", "Mo", "Ru", "Rh", "Pd", "Ag", "Cd", "In", "Sn", "Sb", "Te", "I", "Xe", "Cs", "Ba", "La", "Lu", "Hf", "Ta", "W", "Re", "Os", "Ir", "Pt", "Au", "Hg", "Tl", "Pb", "Bi"], "about": "All-electron calculations in PySCF, spin-unrestricted, with scalar relativity (spin-free X2C), Gaussian nuclei, density fitting and no spin–orbit coupling. The basis is Dyall's uncontracted all-electron triple-zeta one, to which we added even-tempered diffuse functions, and d and f functions in its gaps. It has no counterpoise correction. Of the functionals, r²SCAN is the main one, and only ωB97M-V has a term for dispersion. At each distance r²SCAN searched the spins and the numbers of filled σ, π, δ and φ orbitals, in the like double-zeta basis, with real orbitals and the symmetry C2v. It moved one electron at a time, tried the neighbouring distances' configurations and orbitals, and tried opposite spins on the two atoms. The other methods ranked up to twelve of its configurations within 2 eV of its lowest, in that basis. Its own lowest few and each of theirs were then run in the triple-zeta basis, where each method gives its lowest. They all start from r²SCAN's orbitals, so they can miss a state that it puts higher or lacks, as where Hartree–Fock would part the two spins further, or slide into another of the same symmetry. No solution's stability was tested, so one may be a saddle point, and too high. For each free atom, up to eight within 2 eV were run in every method. A d-block atom was also run from every high-spin filling of its s and d orbitals, and of their hybrids. Under about 100 eV, Hartree–Fock then made a like search of its own for the pair, and gives the lower of its two results. MP2 and CCSD(T) weren't run on that search's states. The turning point of a head-on collision with that energy in the centre-of-mass frame, by interpolating each method's energies. MP2 and CCSD(T) freeze the inner shells of heavy pairs. Hartree–Fock has no correlation, so it's also tallied apart. Pairs of noble gases missed our check against 26 curves of 14 pairs, which were fitted to the scattering of fast beams between 1954 and 1974, and mostly come from one review (Leonas, Sov. Phys. Usp. 15, 266 (1973)). At the middles of those curves, from 0.4 to 78 eV, r²SCAN's closest approach is off by a mean 5.4% (the mark was 5%, the signed mean is +3.7% and the worst 13%), CCSD(T)'s by 5.4% and the ZBL formula's by 9.7%. In its changes between pairs, of a mean 0.61 Å, r²SCAN is off by 21% (the mark was a third), with the right sign in 219 of the 222 over 0.1 Å. Other pairs are unchecked."}, {"for": ["Tc"], "about": "All-electron calculations in PySCF, spin-unrestricted, with scalar relativity (spin-free X2C), Gaussian nuclei, density fitting and no spin–orbit coupling. The basis is Dyall's uncontracted all-electron triple-zeta one, to which we added even-tempered diffuse functions, and d and f functions in its gaps. It has no counterpoise correction. Of the functionals, r²SCAN is the main one, and only ωB97M-V has a term for dispersion. At each distance r²SCAN searched the spins and the numbers of filled σ, π, δ and φ orbitals, in the like double-zeta basis, with real orbitals and the symmetry C2v. It moved one electron at a time, tried the neighbouring distances' configurations and orbitals, and tried opposite spins on the two atoms. The other methods ranked up to twelve of its configurations within 2 eV of its lowest, in that basis. Its own lowest few and each of theirs were then run in the triple-zeta basis, where each method gives its lowest. They all start from r²SCAN's orbitals, so they can miss a state that it puts higher or lacks, as where Hartree–Fock would part the two spins further, or slide into another of the same symmetry. No solution's stability was tested, so one may be a saddle point, and too high. For each free atom, up to eight within 2 eV were run in every method. A d-block atom was also run from every high-spin filling of its s and d orbitals, and of their hybrids. Under about 100 eV, Hartree–Fock then made a like search of its own for the pair, and gives the lower of its two results. MP2 and CCSD(T) weren't run on that search's states. Since r²SCAN doesn't keep Tc's d⁵s², every method, with MP2 and CCSD(T), was also run under about 15 eV from the free atoms' Hartree–Fock orbitals, with Tc in that state and any spins opposed, and gives its lowest result. The turning point of a head-on collision with that energy in the centre-of-mass frame, by interpolating each method's energies. MP2 and CCSD(T) freeze the inner shells of heavy pairs. Hartree–Fock has no correlation, so it's also tallied apart. Pairs of noble gases missed our check against 26 curves of 14 pairs, which were fitted to the scattering of fast beams between 1954 and 1974, and mostly come from one review (Leonas, Sov. Phys. Usp. 15, 266 (1973)). At the middles of those curves, from 0.4 to 78 eV, r²SCAN's closest approach is off by a mean 5.4% (the mark was 5%, the signed mean is +3.7% and the worst 13%), CCSD(T)'s by 5.4% and the ZBL formula's by 9.7%. In its changes between pairs, of a mean 0.61 Å, r²SCAN is off by 21% (the mark was a third), with the right sign in 219 of the 222 over 0.1 Å. Other pairs are unchecked."}], "members": [{"member": "H", "r²SCAN": 0.063, "LDA": 0.063, "PBE0": 0.063, "ωB97M-V": 0.063, "Hartree–Fock": 0.063, "MP2": 0.063, "CCSD(T)": 0.063}, {"member": "Li", "r²SCAN": 0.135, "LDA": 0.135, "PBE0": 0.135, "ωB97M-V": 0.135, "Hartree–Fock": 0.135, "MP2": 0.135, "CCSD(T)": 0.135}, {"member": "Be", "r²SCAN": 0.158, "LDA": 0.158, "PBE0": 0.158, "ωB97M-V": 0.158, "Hartree–Fock": 0.159, "MP2": 0.158, "CCSD(T)": 0.158}, {"member": "B", "r²SCAN": 0.177, "LDA": 0.176, "PBE0": 0.177, "ωB97M-V": 0.177, "Hartree–Fock": 0.177, "MP2": 0.177, "CCSD(T)": 0.177}, {"member": "N", "r²SCAN": 0.204, "LDA": 0.204, "PBE0": 0.204, "ωB97M-V": 0.204, "Hartree–Fock": 0.205, "MP2": 0.204, "CCSD(T)": 0.205}, {"member": "O", "r²SCAN": 0.216, "LDA": 0.216, "PBE0": 0.216, "ωB97M-V": 0.216, "Hartree–Fock": 0.217, "MP2": 0.216, "CCSD(T)": 0.216}, {"member": "F", "r²SCAN": 0.229, "LDA": 0.229, "PBE0": 0.229, "ωB97M-V": 0.229, "Hartree–Fock": 0.229, "MP2": 0.229, "CCSD(T)": 0.229}, {"member": "Ne", "r²SCAN": 0.244, "LDA": 0.243, "PBE0": 0.244, "ωB97M-V": 0.244, "Hartree–Fock": 0.244, "MP2": 0.244, "CCSD(T)": 0.244}, {"member": "Na", "r²SCAN": 0.258, "LDA": 0.257, "PBE0": 0.258, "ωB97M-V": 0.258, "Hartree–Fock": 0.258, "MP2": 0.258, "CCSD(T)": 0.258}, {"member": "Mg", "r²SCAN": 0.27, "LDA": 0.27, "PBE0": 0.27, "ωB97M-V": 0.27, "Hartree–Fock": 0.271, "MP2": 0.271, "CCSD(T)": 0.271}, {"member": "Al", "r²SCAN": 0.28, "LDA": 0.28, "PBE0": 0.28, "ωB97M-V": 0.28, "Hartree–Fock": 0.281, "MP2": 0.281, "CCSD(T)": 0.281}, {"member": "Si", "r²SCAN": 0.288, "LDA": 0.288, "PBE0": 0.288, "ωB97M-V": 0.289, "Hartree–Fock": 0.289, "MP2": 0.289, "CCSD(T)": 0.289}, {"member": "P", "r²SCAN": 0.296, "LDA": 0.295, "PBE0": 0.296, "ωB97M-V": 0.296, "Hartree–Fock": 0.297, "MP2": 0.296, "CCSD(T)": 0.296}, {"member": "S", "r²SCAN": 0.302, "LDA": 0.301, "PBE0": 0.302, "ωB97M-V": 0.302, "Hartree–Fock": 0.303, "MP2": 0.302, "CCSD(T)": 0.302}, {"member": "Cl", "r²SCAN": 0.308, "LDA": 0.307, "PBE0": 0.308, "ωB97M-V": 0.308, "Hartree–Fock": 0.309, "MP2": 0.308, "CCSD(T)": 0.308}, {"member": "Ar", "r²SCAN": 0.313, "LDA": 0.313, "PBE0": 0.313, "ωB97M-V": 0.313, "Hartree–Fock": 0.314, "MP2": 0.313, "CCSD(T)": 0.314}, {"member": "K", "r²SCAN": 0.317, "LDA": 0.317, "PBE0": 0.317, "ωB97M-V": 0.317, "Hartree–Fock": 0.318, "MP2": 0.317, "CCSD(T)": 0.318}, {"member": "Ca", "r²SCAN": 0.321, "LDA": 0.32, "PBE0": 0.321, "ωB97M-V": 0.321, "Hartree–Fock": 0.322, "MP2": 0.321, "CCSD(T)": 0.321}, {"member": "Sc", "r²SCAN": 0.324, "LDA": 0.323, "PBE0": 0.324, "ωB97M-V": 0.324, "Hartree–Fock": 0.324, "MP2": 0.324, "CCSD(T)": 0.324}, {"member": "Ti", "r²SCAN": 0.326, "LDA": 0.325, "PBE0": 0.326, "ωB97M-V": 0.326, "Hartree–Fock": 0.327, "MP2": 0.326, "CCSD(T)": 0.326}, {"member": "V", "r²SCAN": 0.328, "LDA": 0.328, "PBE0": 0.328, "ωB97M-V": 0.328, "Hartree–Fock": 0.329, "MP2": 0.328, "CCSD(T)": 0.329}, {"member": "Cr", "r²SCAN": 0.331, "LDA": 0.33, "PBE0": 0.331, "ωB97M-V": 0.331, "Hartree–Fock": 0.331, "MP2": 0.33, "CCSD(T)": 0.331}, {"member": "Mn", "r²SCAN": 0.333, "LDA": 0.332, "PBE0": 0.333, "ωB97M-V": 0.333, "Hartree–Fock": 0.333, "MP2": 0.333, "CCSD(T)": 0.333}, {"member": "Fe", "r²SCAN": 0.335, "LDA": 0.334, "PBE0": 0.335, "ωB97M-V": 0.335, "Hartree–Fock": 0.335, "MP2": 0.335, "CCSD(T)": 0.335}, {"member": "Co", "r²SCAN": 0.338, "LDA": 0.337, "PBE0": 0.338, "ωB97M-V": 0.338, "Hartree–Fock": 0.338, "MP2": 0.338, "CCSD(T)": 0.338}, {"member": "Ni", "r²SCAN": 0.342, "LDA": 0.341, "PBE0": 0.342, "ωB97M-V": 0.342, "Hartree–Fock": 0.342, "MP2": 0.342, "CCSD(T)": 0.342}, {"member": "Cu", "r²SCAN": 0.347, "LDA": 0.347, "PBE0": 0.347, "ωB97M-V": 0.347, "Hartree–Fock": 0.347, "MP2": 0.347, "CCSD(T)": 0.347}, {"member": "Zn", "r²SCAN": 0.353, "LDA": 0.353, "PBE0": 0.353, "ωB97M-V": 0.353, "Hartree–Fock": 0.353, "MP2": 0.353, "CCSD(T)": 0.353}, {"member": "Ga", "r²SCAN": 0.36, "LDA": 0.359, "PBE0": 0.36, "ωB97M-V": 0.36, "Hartree–Fock": 0.36, "MP2": 0.36, "CCSD(T)": 0.36}, {"member": "Ge", "r²SCAN": 0.365, "LDA": 0.365, "PBE0": 0.366, "ωB97M-V": 0.366, "Hartree–Fock": 0.366, "MP2": 0.366, "CCSD(T)": 0.366}, {"member": "As", "r²SCAN": 0.371, "LDA": 0.37, "PBE0": 0.371, "ωB97M-V": 0.371, "Hartree–Fock": 0.372, "MP2": 0.371, "CCSD(T)": 0.371}, {"member": "Se", "r²SCAN": 0.376, "LDA": 0.375, "PBE0": 0.376, "ωB97M-V": 0.376, "Hartree–Fock": 0.376, "MP2": 0.376, "CCSD(T)": 0.376}, {"member": "Br", "r²SCAN": 0.381, "LDA": 0.38, "PBE0": 0.381, "ωB97M-V": 0.381, "Hartree–Fock": 0.381, "MP2": 0.381, "CCSD(T)": 0.381}, {"member": "Kr", "r²SCAN": 0.386, "LDA": 0.385, "PBE0": 0.386, "ωB97M-V": 0.386, "Hartree–Fock": 0.387, "MP2": 0.386, "CCSD(T)": 0.386}, {"member": "Rb", "r²SCAN": 0.39, "LDA": 0.389, "PBE0": 0.39, "ωB97M-V": 0.39, "Hartree–Fock": 0.391, "MP2": 0.39, "CCSD(T)": 0.39}, {"member": "Sr", "r²SCAN": 0.393, "LDA": 0.392, "PBE0": 0.393, "ωB97M-V": 0.393, "Hartree–Fock": 0.394, "MP2": 0.393, "CCSD(T)": 0.393}, {"member": "Y", "r²SCAN": 0.395, "LDA": 0.394, "PBE0": 0.395, "ωB97M-V": 0.395, "Hartree–Fock": 0.396, "MP2": 0.395, "CCSD(T)": 0.395}, {"member": "Zr", "r²SCAN": 0.397, "LDA": 0.396, "PBE0": 0.397, "ωB97M-V": 0.397, "Hartree–Fock": 0.398, "MP2": 0.397, "CCSD(T)": 0.397}, {"member": "Nb", "r²SCAN": 0.399, "LDA": 0.398, "PBE0": 0.399, "ωB97M-V": 0.399, "Hartree–Fock": 0.4, "MP2": 0.399, "CCSD(T)": 0.399}, {"member": "Mo", "r²SCAN": 0.4, "LDA": 0.399, "PBE0": 0.4, "ωB97M-V": 0.4, "Hartree–Fock": 0.401, "MP2": 0.4, "CCSD(T)": 0.401}, {"member": "Tc", "r²SCAN": 0.401, "LDA": 0.401, "PBE0": 0.401, "ωB97M-V": 0.401, "Hartree–Fock": 0.402, "MP2": 0.402, "CCSD(T)": 0.402}, {"member": "Ru", "r²SCAN": 0.403, "LDA": 0.402, "PBE0": 0.403, "ωB97M-V": 0.403, "Hartree–Fock": 0.404, "MP2": 0.403, "CCSD(T)": 0.403}, {"member": "Rh", "r²SCAN": 0.405, "LDA": 0.405, "PBE0": 0.405, "ωB97M-V": 0.405, "Hartree–Fock": 0.406, "MP2": 0.405, "CCSD(T)": 0.405}, {"member": "Pd", "r²SCAN": 0.409, "LDA": 0.408, "PBE0": 0.409, "ωB97M-V": 0.409, "Hartree–Fock": 0.409, "MP2": 0.409, "CCSD(T)": 0.409}, {"member": "Ag", "r²SCAN": 0.413, "LDA": 0.412, "PBE0": 0.413, "ωB97M-V": 0.413, "Hartree–Fock": 0.413, "MP2": 0.413, "CCSD(T)": 0.413}, {"member": "Cd", "r²SCAN": 0.417, "LDA": 0.417, "PBE0": 0.417, "ωB97M-V": 0.418, "Hartree–Fock": 0.418, "MP2": 0.417, "CCSD(T)": 0.417}, {"member": "In", "r²SCAN": 0.422, "LDA": 0.421, "PBE0": 0.421, "ωB97M-V": 0.422, "Hartree–Fock": 0.422, "MP2": 0.422, "CCSD(T)": 0.422}, {"member": "Sn", "r²SCAN": 0.425, "LDA": 0.424, "PBE0": 0.425, "ωB97M-V": 0.425, "Hartree–Fock": 0.426, "MP2": 0.425, "CCSD(T)": 0.425}, {"member": "Sb", "r²SCAN": 0.43, "LDA": 0.429, "PBE0": 0.43, "ωB97M-V": 0.43, "Hartree–Fock": 0.431, "MP2": 0.43, "CCSD(T)": 0.43}, {"member": "Te", "r²SCAN": 0.434, "LDA": 0.433, "PBE0": 0.434, "ωB97M-V": 0.434, "Hartree–Fock": 0.435, "MP2": 0.434, "CCSD(T)": 0.434}, {"member": "I", "r²SCAN": 0.437, "LDA": 0.436, "PBE0": 0.437, "ωB97M-V": 0.437, "Hartree–Fock": 0.438, "MP2": 0.437, "CCSD(T)": 0.437}, {"member": "Xe", "r²SCAN": 0.44, "LDA": 0.439, "PBE0": 0.44, "ωB97M-V": 0.44, "Hartree–Fock": 0.442, "MP2": 0.44, "CCSD(T)": 0.441}, {"member": "Cs", "r²SCAN": 0.44, "LDA": 0.439, "PBE0": 0.44, "ωB97M-V": 0.441, "Hartree–Fock": 0.443, "MP2": 0.441, "CCSD(T)": 0.441}, {"member": "Ba", "r²SCAN": 0.44, "LDA": 0.439, "PBE0": 0.44, "ωB97M-V": 0.44, "Hartree–Fock": 0.442, "MP2": 0.44, "CCSD(T)": 0.441}, {"member": "La", "r²SCAN": 0.439, "LDA": 0.437, "PBE0": 0.439, "ωB97M-V": 0.439, "Hartree–Fock": 0.44, "MP2": 0.439, "CCSD(T)": 0.439}, {"member": "Lu", "r²SCAN": 0.433, "LDA": 0.433, "PBE0": 0.433, "ωB97M-V": 0.433, "Hartree–Fock": 0.434, "MP2": 0.433, "CCSD(T)": 0.433}, {"member": "Hf", "r²SCAN": 0.435, "LDA": 0.434, "PBE0": 0.435, "ωB97M-V": 0.435, "Hartree–Fock": 0.435, "MP2": 0.435, "CCSD(T)": 0.435}, {"member": "Ta", "r²SCAN": 0.437, "LDA": 0.436, "PBE0": 0.437, "ωB97M-V": 0.437, "Hartree–Fock": 0.437, "MP2": 0.437, "CCSD(T)": 0.437}, {"member": "W", "r²SCAN": 0.439, "LDA": 0.438, "PBE0": 0.439, "ωB97M-V": 0.439, "Hartree–Fock": 0.439, "MP2": 0.438, "CCSD(T)": 0.439}, {"member": "Re", "r²SCAN": 0.441, "LDA": 0.44, "PBE0": 0.441, "ωB97M-V": 0.441, "Hartree–Fock": 0.441, "MP2": 0.44, "CCSD(T)": 0.441}, {"member": "Os", "r²SCAN": 0.442, "LDA": 0.442, "PBE0": 0.442, "ωB97M-V": 0.443, "Hartree–Fock": 0.443, "MP2": 0.442, "CCSD(T)": 0.442}, {"member": "Ir", "r²SCAN": 0.445, "LDA": 0.444, "PBE0": 0.445, "ωB97M-V": 0.445, "Hartree–Fock": 0.445, "MP2": 0.445, "CCSD(T)": 0.445}, {"member": "Pt", "r²SCAN": 0.448, "LDA": 0.448, "PBE0": 0.448, "ωB97M-V": 0.448, "Hartree–Fock": 0.449, "MP2": 0.448, "CCSD(T)": 0.448}, {"member": "Au", "r²SCAN": 0.452, "LDA": 0.452, "PBE0": 0.452, "ωB97M-V": 0.453, "Hartree–Fock": 0.453, "MP2": 0.453, "CCSD(T)": 0.453}, {"member": "Hg", "r²SCAN": 0.457, "LDA": 0.456, "PBE0": 0.457, "ωB97M-V": 0.457, "Hartree–Fock": 0.457, "MP2": 0.457, "CCSD(T)": 0.457}, {"member": "Tl", "r²SCAN": 0.461, "LDA": 0.46, "PBE0": 0.461, "ωB97M-V": 0.461, "Hartree–Fock": 0.461, "MP2": 0.461, "CCSD(T)": 0.461}, {"member": "Pb", "r²SCAN": 0.465, "LDA": 0.464, "PBE0": 0.465, "ωB97M-V": 0.465, "Hartree–Fock": 0.465, "MP2": 0.465, "CCSD(T)": 0.465}, {"member": "Bi", "r²SCAN": 0.469, "LDA": 0.468, "PBE0": 0.469, "ωB97M-V": 0.469, "Hartree–Fock": 0.47, "MP2": 0.469, "CCSD(T)": 0.469}], "agreement": {"margin": 0.005, "all methods but Hartree–Fock": {"on_each_member's_sign": {"agree": 68, "disagree": 0}, "on_each_pair's_order": {"agree": 2159, "disagree": 0, "too_close_to_tell": 119}}, "all methods": {"on_each_member's_sign": {"agree": 68, "disagree": 0}, "on_each_pair's_order": {"agree": 2157, "disagree": 0, "too_close_to_tell": 121}}, "LDA against r²SCAN": {"on_each_member's_sign": {"agree": 68, "disagree": 0}, "on_each_pair's_order": {"agree": 2161, "disagree": 0, "too_close_to_tell": 117}, "mean_difference": -0.000691, "mean_absolute_difference_as_percent_of_the_mean_size": 0.2, "mean_absolute_difference_in_changes_between_members_as_percent_of_their_mean_size": 0.5}, "PBE0 against r²SCAN": {"on_each_member's_sign": {"agree": 68, "disagree": 0}, "on_each_pair's_order": {"agree": 2163, "disagree": 0, "too_close_to_tell": 115}, "mean_difference": 0.0, "mean_absolute_difference_as_percent_of_the_mean_size": 0.0, "mean_absolute_difference_in_changes_between_members_as_percent_of_their_mean_size": 0.1}, "ωB97M-V against r²SCAN": {"on_each_member's_sign": {"agree": 68, "disagree": 0}, "on_each_pair's_order": {"agree": 2162, "disagree": 0, "too_close_to_tell": 116}, "mean_difference": 8.82e-05, "mean_absolute_difference_as_percent_of_the_mean_size": 0.0, "mean_absolute_difference_in_changes_between_members_as_percent_of_their_mean_size": 0.2}, "MP2 against r²SCAN": {"on_each_member's_sign": {"agree": 68, "disagree": 0}, "on_each_pair's_order": {"agree": 2161, "disagree": 0, "too_close_to_tell": 117}, "mean_difference": 5.88e-05, "mean_absolute_difference_as_percent_of_the_mean_size": 0.0, "mean_absolute_difference_in_changes_between_members_as_percent_of_their_mean_size": 0.3}, "CCSD(T) against r²SCAN": {"on_each_member's_sign": {"agree": 68, "disagree": 0}, "on_each_pair's_order": {"agree": 2163, "disagree": 0, "too_close_to_tell": 115}, "mean_difference": 0.000206, "mean_absolute_difference_as_percent_of_the_mean_size": 0.1, "mean_absolute_difference_in_changes_between_members_as_percent_of_their_mean_size": 0.3}, "Hartree–Fock against r²SCAN": {"on_each_member's_sign": {"agree": 68, "disagree": 0}, "on_each_pair's_order": {"agree": 2161, "disagree": 0, "too_close_to_tell": 117}, "mean_difference": 0.000647, "mean_absolute_difference_as_percent_of_the_mean_size": 0.2, "mean_absolute_difference_in_changes_between_members_as_percent_of_their_mean_size": 0.6}}}]}